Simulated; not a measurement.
{"material": "amorphous SiO₂/largely crystalline HfO₂ with an oxide layer of 75% Y and 25% Mg", "family": "dipole layers between amorphous silica and largely crystalline hafnia", "design": {"dopant": "Mg", "codopant": "Y", "share": 75}, "added_cations_1e14_per_cm2": {"Mg": 1.81, "Y": 5.44}, "method": "Learned potentials made this structure. NEP89 quenched the two films, and PET-MAD relaxed them, and then, with every mass set to 25 u, melted the middle of the stack at 5000 K, held it at 3200 K for 4.5 ps, cooled it to 1400 K in 9 ps and then to 100 K, and relaxed it. r²SCAN at 500 eV (PAW, Γ point, dipole correction) then relaxed it for up to 12 steps, towards 0.12 eV/Å. Atoms tagged 0 stayed where the potentials put them, and those tagged 2 moved as one body. The undoped stacks' and crystalline oxides' values were calculated beforehand in the DFT code, with the same PAW files. A threshold shift is the vacuum step of a blank, which is the same stack with a layer of HfO₂, less this stack's.", "check_against_measurements": "This method missed its check: for six elements, differences between mean shifts were 0.32 V off, where 0.25 was allowed and predicting no change gives 0.44. That supports a large change's direction, and not its size. The other quantities are unchecked. Measured with Y alone, in other stacks: −0.14 V for 0.1 nm of its oxide, and −0.22 V for 0.7 nm (Zheng et al., IEEE Transactions on Electron Devices, 2022).", "limits": "There is no silicon channel, gate metal or fixed charge, and the layer was put at the interface by hand. The potentials have no explicit long-range electrostatics. PET-MAD's energies favour large dipoles more than r²SCAN's do, so it probably exaggerates differences between layers. The slab's free faces can set its gap. The melt's height is fixed by an assumed volume for each oxide, which the added thickness mostly repeats.", "note": "This is one small glass. Its step scatters from glass to glass by 0.6 to 1.2 V, depending on the layer, so only the mean of many is a prediction. A state's shares are as the DFT code divides it among the atoms, and another division would give other shares.", "zero_of_the_shifts": "The blank only adds HfO₂ to HfO₂, which should shift nothing, yet its vacuum step lies 0.26 ± 0.05 V from that of the stack with no layer, for an unknown cause. So the zero of these shifts is unsure by about that much, and those from the blank were mostly more negative than the measured ones.", "threshold_shift_of_all_cells_V": {"mean": -0.417, "standard_error": 0.074, "cells": 127, "mean_from_the_stack_with_no_layer": -0.151}, "r2SCAN": {"vacuum_step_hafnia_less_silica_eV": -0.978, "slab_gap_eV": 4.197, "highest_filled_state_shares": {"Si": 0.0, "O": 0.96, "Hf": 0.04, "Y": 0.0, "Mg": 0.0}, "lowest_empty_state_shares": {"Si": 0.03, "O": 0.53, "Hf": 0.36, "Y": 0.07, "Mg": 0.01}, "threshold_shift_V": -0.566, "largest_force_left_eV_per_angstrom": 0.089, "dopants": {"Mg": {"effective_coordination_number": 4.4, "oxygen_bond_angstrom": 2.052, "share_of_its_oxygens_on_Si": 0.7, "share_of_its_oxygens_on_Hf": 0.3}, "Y": {"effective_coordination_number": 4.98, "oxygen_bond_angstrom": 2.27, "share_of_its_oxygens_on_Si": 0.54, "share_of_its_oxygens_on_Hf": 0.67}}, "Si_O_Si_bridges": 39, "oxygens_on_one_Si": 19, "O_O_bonds": 0}, "structure_from_the_learned_potentials": {"cell_angstrom": [10.5, 10.5, 29.0], "elements": "Si O Si Si Si O O O O Si O O Si O O O O O Si O O Si O O Si Si O Si O Si O O O O Si O O Si O Si O O O Si Si O Si Si Si O Si O O O Si O O O O O O O O Si O O O O O Si O O Hf O Hf O O O O O O Hf O O O Hf Hf O Hf O O Hf Hf Hf O O Hf O Hf O O Hf Hf Hf O Hf O O O Hf O O Hf Hf Hf O O O O O O Hf O O Hf O O O O O O O O O O Hf O O Hf Hf O O O O Y Y O O Y O O O Y O O Y Mg O Mg Y O O O", "tags": "0000100111000100000111001101100111011011100001101100001110011011110010002212121222122121222221112111211221222211221221211221112222211111121111111111111111111111111", "positions_angstrom": [[8.664, 9.329, 6.302], [10.185, 8.838, 6.242], [7.684, 6.596, 6.156], [7.259, 2.282, 8.581], [9.034, 8.601, 11.061], [2.057, 10.131, 6.224], [5.978, 1.662, 7.788], [9.052, 2.028, 12.014], [6.629, 1.721, 15.168], [2.781, 2.376, 9.142], [9.453, 3.037, 5.309], [3.985, 9.291, 7.699], [4.941, 5.082, 6.329], [8.432, 9.991, 11.657], [10.035, 4.465, 7.558], [1.264, 8.725, 8.287], [8.048, 9.364, 7.822], [1.68, 3.224, 8.355], [7.469, 8.053, 8.622], [6.942, 8.022, 17.561], [3.295, 7.661, 9.652], [2.203, 0.705, 11.562], [6.226, 5.941, 5.812], [8.746, 0.332, 5.692], [5.247, 4.404, 9.277], [2.122, 8.345, 14.433], [8.416, 2.32, 7.466], [7.906, 1.013, 11.42], [4.139, 3.217, 9.486], [5.539, 1.998, 6.242], [4.389, 0.881, 5.971], [2.54, 5.166, 12.138], [10.373, 8.928, 10.294], [7.631, 1.394, 9.887], [3.386, 0.126, 7.013], [2.113, 1.945, 10.542], [0.606, 4.887, 10.091], [2.026, 5.938, 6.176], [6.599, 0.928, 12.419], [7.054, 9.657, 17.609], [6.758, 3.731, 9.173], [6.88, 1.986, 5.319], [7.811, 8.13, 5.554], [4.512, 8.522, 9.0], [0.859, 4.606, 8.472], [0.946, 0.868, 12.574], [10.151, 1.651, 13.172], [1.22, 8.806, 6.666], [1.069, 5.663, 11.51], [2.301, 6.927, 15.33], [9.922, 4.499, 5.929], [8.8, 5.603, 5.533], [1.813, 5.718, 7.777], [5.887, 7.891, 8.481], [1.191, 6.144, 16.297], [9.412, 0.558, 14.127], [3.013, 8.123, 13.119], [4.932, 5.23, 7.932], [3.539, 5.602, 5.71], [2.213, 9.766, 10.792], [3.611, 0.872, 12.392], [0.9, 5.006, 5.412], [5.034, 9.464, 10.222], [1.501, 8.486, 9.935], [7.859, 7.936, 10.141], [0.071, 5.67, 12.784], [4.967, 3.49, 6.018], [1.839, 7.519, 5.923], [8.017, 8.478, 14.465], [8.409, 1.913, 5.895], [7.998, 6.759, 7.77], [3.024, 1.074, 8.256], [6.158, 5.252, 22.166], [7.27, 3.502, 21.875], [4.885, 10.497, 19.596], [9.991, 10.5, 21.678], [8.902, 7.432, 12.147], [7.6, 1.753, 23.689], [2.199, 1.55, 16.552], [4.791, 1.749, 23.641], [9.99, 3.495, 21.673], [3.494, 10.499, 23.264], [0.47, 8.449, 14.405], [2.021, 10.498, 21.872], [7.271, 0.004, 21.876], [9.842, 10.194, 19.514], [0.906, 1.749, 22.154], [7.787, 10.321, 16.317], [0.908, 8.749, 22.157], [2.349, 8.75, 23.687], [2.349, 1.752, 23.68], [8.746, 3.499, 23.262], [0.908, 5.248, 22.156], [9.752, 3.792, 19.56], [1.713, 4.609, 15.977], [7.889, 0.095, 18.684], [6.159, 8.753, 22.164], [10.168, 5.914, 15.669], [0.014, 6.989, 19.477], [8.165, 3.775, 15.951], [4.742, 0.002, 21.681], [7.214, 7.1, 19.422], [10.205, 3.639, 15.944], [8.745, 0.002, 23.264], [7.602, 5.25, 23.691], [9.438, 6.989, 14.024], [10.043, 1.75, 23.634], [4.792, 5.251, 23.64], [2.02, 6.999, 21.873], [6.155, 1.752, 22.165], [4.306, 2.818, 14.508], [5.058, 5.427, 15.181], [3.494, 6.998, 23.265], [3.492, 3.499, 23.264], [7.731, 1.978, 17.11], [9.988, 6.998, 21.674], [4.792, 8.749, 23.637], [0.382, 3.586, 17.926], [2.349, 5.249, 23.686], [0.223, 10.104, 17.827], [5.785, 1.722, 19.98], [8.748, 7.0, 23.265], [7.602, 8.756, 23.691], [0.441, 1.752, 19.878], [1.992, 2.123, 18.458], [8.823, 5.731, 19.212], [4.741, 7.0, 21.681], [10.044, 5.247, 23.63], [4.741, 3.5, 21.682], [2.021, 3.501, 21.869], [10.044, 8.745, 23.633], [8.845, 8.304, 19.534], [0.767, 8.785, 20.082], [5.99, 8.727, 20.002], [9.655, 1.801, 16.523], [7.438, 10.449, 14.322], [0.722, 5.222, 20.102], [7.27, 7.003, 21.881], [5.363, 3.54, 19.178], [6.342, 3.877, 14.925], [3.134, 0.555, 19.063], [7.634, 5.87, 14.117], [3.445, 3.395, 18.848], [1.023, 6.806, 17.728], [6.094, 7.389, 14.758], [0.514, 0.089, 15.85], [8.143, 2.906, 18.843], [5.517, 9.679, 14.432], [4.186, 0.84, 15.723], [5.517, 10.32, 17.583], [6.268, 3.847, 12.925], [5.889, 3.094, 17.296], [3.146, 4.715, 14.334], [5.534, 7.218, 12.602], [2.594, 9.696, 15.238], [6.994, 5.775, 11.936], [3.747, 6.542, 11.305], [0.162, 2.862, 14.12], [5.09, 2.232, 12.731], [4.657, 9.388, 12.267], [1.397, 7.154, 10.939], [6.121, 5.348, 19.842], [5.257, 5.397, 10.541]]}, "structure_after_r2SCAN": {"cell_angstrom": [10.5, 10.5, 29.0], "elements": "Si O Si Si Si O O O O Si O O Si O O O O O Si O O Si O O Si Si O Si O Si O O O O Si O O Si O Si O O O Si Si O Si Si Si O Si O O O Si O O O O O O O O Si O O O O O Si O O Hf O Hf O O O O O O Hf O O O Hf Hf O Hf O O Hf Hf Hf O O Hf O Hf O O Hf Hf Hf O Hf O O O Hf O O Hf Hf Hf O O O O O O Hf O O Hf O O O O O O O O O O Hf O O Hf Hf O O O O Y Y O O Y O O O Y O O Y Mg O Mg Y O O O", "tags": "0000100111000100000111001101100111011011100001101100001110011011110010002212121222122121222221112111211221222211221221211221112222211111121111111111111111111111111", "positions_angstrom": [[8.664, 9.329, 6.302], [10.185, 8.838, 6.242], [7.684, 6.596, 6.156], [7.259, 2.282, 8.581], [9.07, 8.543, 11.036], [2.057, 10.131, 6.224], [5.978, 1.662, 7.788], [9.155, 1.94, 11.808], [6.729, 1.647, 14.931], [2.781, 2.375, 9.138], [9.453, 3.037, 5.309], [3.985, 9.291, 7.699], [4.941, 5.082, 6.329], [8.42, 9.908, 11.663], [10.035, 4.465, 7.558], [1.264, 8.725, 8.287], [8.048, 9.364, 7.822], [1.68, 3.224, 8.355], [7.469, 8.053, 8.622], [6.91, 7.909, 17.223], [3.308, 7.658, 9.657], [2.272, 0.657, 11.524], [6.226, 5.941, 5.812], [8.746, 0.332, 5.692], [5.239, 4.397, 9.272], [2.171, 8.214, 14.234], [8.416, 2.32, 7.466], [7.954, 0.942, 11.316], [4.145, 3.203, 9.475], [5.539, 1.998, 6.242], [4.389, 0.881, 5.971], [2.572, 5.092, 12.022], [10.401, 8.937, 10.296], [7.66, 1.299, 9.792], [3.386, 0.126, 7.013], [2.147, 1.928, 10.548], [0.566, 4.844, 10.069], [2.026, 5.938, 6.176], [6.644, 0.914, 12.286], [7.067, 9.547, 17.349], [6.756, 3.711, 9.206], [6.88, 1.986, 5.319], [7.811, 8.13, 5.554], [4.512, 8.522, 9.0], [0.859, 4.606, 8.472], [1.022, 0.754, 12.546], [10.205, 1.585, 13.008], [1.22, 8.806, 6.666], [1.094, 5.609, 11.458], [2.358, 6.816, 15.14], [9.922, 4.499, 5.929], [8.8, 5.603, 5.533], [1.813, 5.718, 7.777], [5.887, 7.891, 8.481], [1.267, 6.029, 16.12], [9.446, 0.505, 13.95], [3.043, 7.945, 12.911], [4.932, 5.23, 7.932], [3.539, 5.602, 5.71], [2.258, 9.733, 10.746], [3.675, 0.8, 12.354], [0.9, 5.006, 5.412], [5.069, 9.503, 10.169], [1.518, 8.46, 9.917], [7.867, 7.926, 10.127], [0.133, 5.587, 12.751], [4.967, 3.49, 6.018], [1.839, 7.519, 5.923], [8.089, 8.392, 14.309], [8.409, 1.913, 5.895], [7.998, 6.759, 7.77], [3.024, 1.074, 8.256], [6.11, 5.121, 21.848], [7.222, 3.371, 21.558], [4.858, 10.361, 19.289], [9.943, 10.368, 21.36], [8.981, 7.31, 12.045], [7.553, 1.622, 23.372], [2.21, 1.464, 16.247], [4.744, 1.618, 23.324], [9.942, 3.364, 21.356], [3.446, 10.368, 22.947], [0.527, 8.348, 14.226], [1.974, 10.367, 21.555], [7.224, -0.127, 21.558], [9.85, 10.081, 19.21], [0.858, 1.618, 21.837], [7.827, 10.221, 16.083], [0.86, 8.618, 21.84], [2.302, 8.619, 23.369], [2.301, 1.621, 23.363], [8.698, 3.368, 22.945], [0.86, 5.117, 21.838], [9.723, 3.668, 19.274], [1.775, 4.501, 15.795], [7.897, -0.028, 18.433], [6.111, 8.622, 21.846], [10.221, 5.823, 15.559], [-0.02, 6.858, 19.188], [8.233, 3.707, 15.778], [4.694, -0.129, 21.364], [7.196, 6.965, 19.106], [10.252, 3.544, 15.732], [8.697, -0.13, 22.947], [7.555, 5.119, 23.374], [9.474, 6.891, 13.936], [9.996, 1.619, 23.316], [4.744, 5.12, 23.322], [1.972, 6.868, 21.556], [6.108, 1.621, 21.847], [4.376, 2.755, 14.341], [5.109, 5.368, 15.046], [3.447, 6.867, 22.948], [3.444, 3.368, 22.947], [7.78, 1.846, 16.849], [9.941, 6.867, 21.356], [4.744, 8.618, 23.319], [0.408, 3.448, 17.689], [2.301, 5.118, 23.368], [0.256, 10.018, 17.539], [5.76, 1.585, 19.663], [8.7, 6.869, 22.948], [7.554, 8.625, 23.373], [0.438, 1.604, 19.594], [1.992, 1.987, 18.161], [8.805, 5.594, 18.882], [4.693, 6.869, 21.363], [9.996, 5.116, 23.313], [4.693, 3.368, 21.364], [1.973, 3.37, 21.551], [9.996, 8.614, 23.316], [8.82, 8.172, 19.184], [0.726, 8.654, 19.779], [5.979, 8.596, 19.674], [9.691, 1.698, 16.277], [7.493, 10.355, 14.097], [0.685, 5.091, 19.802], [7.222, 6.872, 21.563], [5.384, 3.41, 18.87], [6.412, 3.825, 14.792], [3.118, 0.394, 18.717], [7.672, 5.776, 14.03], [3.476, 3.226, 18.515], [1.136, 6.718, 17.534], [6.165, 7.321, 14.712], [0.583, -0.01, 15.571], [8.111, 2.778, 18.596], [5.575, 9.596, 14.278], [4.225, 0.757, 15.476], [5.547, 10.236, 17.298], [6.318, 3.805, 12.771], [5.927, 3.022, 16.984], [3.225, 4.618, 14.186], [5.596, 7.186, 12.539], [2.677, 9.576, 14.978], [7.013, 5.729, 11.854], [3.746, 6.535, 11.318], [0.202, 2.83, 13.895], [5.154, 2.201, 12.573], [4.684, 9.293, 12.195], [1.375, 7.097, 10.862], [6.109, 5.218, 19.534], [5.238, 5.4, 10.516]]}, "run_times": ["melt and quench of 2 cells with the learned potential PET-MAD, 64 runs (163 atoms): 2,088 to 6,359 s each on 4 vCPUs (AMD EPYC, Intel Xeon).", "r²SCAN relaxation, 127 runs (163 atoms): 118 to 863 s each on 16 vCPUs (AMD EPYC, Intel Xeon).", "HSE06 single point, 4 runs (163 atoms): 732 to 803 s each on 16 vCPUs (AMD EPYC, Intel Xeon)."]}